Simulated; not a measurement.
{"formula": "NbCrPd6", "space_group": "P4/mmm", "property": "relaxed structure and formation energy", "method": {"name": "r²SCAN", "program": "dft", "known_error": "On magnetic metals in our tests, it missed measured formation enthalpies by 0.08 eV per atom and volumes by 2% on average. Its competing phases and elements may have used any of our builds. Put on one zero, their energies agreed within 0.13 meV per atom in nine of ten, but about one magnetic run in fifty ended in another state."}, "notes": ["A learned potential took the relaxation's first steps, and DFT finished it. No distortion of lower symmetry was looked for, except any that an order of spins or orbitals brings, so the crystal may be unstable against one.", "The hull is built from a list of measured and predicted phases of these elements, in the same method. Most of those were relaxed by a learned potential and then loosely by DFT, which in a few left the potential's cell as it was.", "In our tests the cohesive energies of 22 transition metals missed by 0.4 eV per atom on average, and a compound carries its elements' errors in proportion.", "The states at the Fermi level are averaged over about 0.1 eV.", "A label such as Pd1 counts that element's sites, in the structure's order.", "The formation energy is relative to bcc Nb, antiferromagnetic bcc Cr and fcc Pd (ferromagnetic in r²SCAN, unlike the real metal; the moments lower that metal by about 10 meV per Pd atom).", "Our list of phases has no other structure of this formula, so none was compared.", "r²SCAN puts the magnetic metals Cr, Fe and Co too low in energy beside many of their compounds, so one that has been made can seem unstable, most of all where that element is among its competing phases. In our tests, the formation energies of CoSb, Co₂P, Zr₂Co, HfCo₂, FeGe, FeSi and Cr₃Si lay about 0.1 to 0.2 eV per atom above measured ones, but those of Pt's alloys with Cr or Fe (CrPt₃, FePt, FePt₃ and Fe₃Pt) lay about as far below.", "r²SCAN can give a metal moments that are too large, or that the real one lacks, and can choose the wrong order."], "structure": {"cell": {"a": 3.925, "c": 7.833}, "sites": [["Nb", "1a", 0, 0, 0], ["Cr", "1b", 0, 0, 0.5], ["Pd", "1c", 0.5, 0.5, 0], ["Pd", "1d", 0.5, 0.5, 0.5], ["Pd", "4i", 0, 0.5, 0.2452]], "relaxed_in": "r²SCAN", "before_relaxation": {"source": "a calculated one from the Alexandria database", "space_group": "P4/mmm", "cell": {"a": 3.955, "c": 7.888}, "sites": [["Nb", "1a", 0, 0, 0], ["Cr", "1b", 0, 0, 0.5], ["Pd", "1c", 0.5, 0.5, 0], ["Pd", "1d", 0.5, 0.5, 0.5], ["Pd", "4i", 0, 0.5, 0.2465]]}}, "values": {"formation_energy_eV_per_atom": -0.325, "energy_above_hull_meV_per_atom": 0, "cohesive_energy_eV_per_atom": 4.64, "band_gap_eV": 0.0, "states_at_fermi_level_per_eV_per_atom": 0.41, "unenhanced_sommerfeld_coefficient_mJ_per_K2_per_mol_of_atoms": 0.97, "density_g_per_cm3": 10.78, "volume_Å3_per_atom": 15.08, "magnetic_order": "antiferromagnetic", "kind_of_order_is_decided_in_this_method": true, "net_moment_μB_per_formula_unit": 0.0, "dimensions_of_bonding": 3, "is_polar": false, "nearest_neighbours_Å": {"Nb–Pd": 2.75, "Pd–Pd": 2.75, "Cr–Pd": 2.78}, "neighbours": {"Nb": "12 Pd (8 at 2.75 and 4 at 2.78 Å) [cuboctahedron]", "Cr": "12 Pd (4 at 2.78 and 8 at 2.80 Å) [cuboctahedron]", "Pd1": "8 Pd at 2.75 Å and 4 Nb at 2.78 Å [cuboctahedron]", "Pd2": "4 Cr at 2.78 Å and 8 Pd at 2.80 Å [cuboctahedron]", "Pd3": "2 Nb at 2.75 Å, 8 Pd (2 at 2.75, 4 at 2.78 and 2 at 2.80 Å) and 2 Cr at 2.80 Å [cuboctahedron]"}, "shortest_distances_of_other_pairs_Å": {"Nb–Cr": 3.92, "Nb–Nb": 3.93, "Cr–Cr": 3.93}, "lowest_mixture_of_other_formulas": [{"formula": "NbCr2Pd9", "space_group": "P4/mmm", "share_of_atoms": 0.75, "formation_energy_eV_per_atom": -0.265, "structure_is_from": "Alexandria"}, {"formula": "NbPd3", "space_group": "Pmmn", "share_of_atoms": 0.25, "formation_energy_eV_per_atom": -0.442, "structure_is_from": "the Materials Project"}], "energy_above_that_mixture_meV_per_atom": -15}, "notes_on_the_results": {"notes": ["The relaxed crystal is itself among the listed phases, one from Alexandria."]}, "run_times": {"relaxation_and_ground_state": ["The learned potential PET-OMat, first guess at the structure, which DFT may not use (8 atoms): 14 s on 4 vCPUs (Intel Xeon).", "r²SCAN single point, 10 runs (spin-polarised): from 10 s (8 atoms, 64 k-points) to 34 s (16 atoms, 196 k-points, light settings) on 4 vCPUs (AMD EPYC), summing to 3.6 min.", "r²SCAN single point, 3 runs (16 atoms, spin-polarised): from 15 s (192 k-points, light settings) to 21 s (400 k-points) on 16 vCPUs (AMD EPYC), summing to 53 s.", "r²SCAN relaxation, 4 runs (spin-polarised, 4 steps): from 10 s (8 atoms, 294 k-points) to 30 s (16 atoms, 400 k-points) on 16 vCPUs (AMD EPYC), summing to 68 s.", "r²SCAN single point with band energies (16 atoms, 400 k-points, bands at 99 k-points, spin-polarised): 34 s on 16 vCPUs (AMD EPYC).", "Together these used 57 vCPU-minutes."]}}